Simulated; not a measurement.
{"fragment": "CH2C(CH)O", "formula": "C3H3O", "face": "RuAl(110)", "about": "Part of a network of reactions for the thermal atomic layer deposition of RuAl on itself. The slab was cut from the crystal at rev-vdW-DF2's lattice (a = 2.993 Å), and is 6.3 Å thick, with its lowest 50% of atoms held and Al and Ru outermost. In rev-vdW-DF2 its surface energy is 42% above that of the lowest face that was tried, (100), at chemical potentials midway between those of the film's equilibria with its two neighbouring solids. In rev-vdW-DF2's tests of this slab with Cl, CO and an adatom, a finer k-mesh than the energies' moved an energy of adsorption by up to 0.007 eV (0.4%), a wider cell (where the site was the same) by 0.01 eV (0.6%), and more held layers by 0.05 eV (2.7%), where the percentages are of those energies' mean size. The clean slab has no moment in rev-vdW-DF2, but r²SCAN+rVV10 has a magnetic state that is 1 meV an atom lower, which isn't used.", "method": "Plane-wave PAW DFT. rev-vdW-DF2 made the structures and vibrations, from starts that learned potentials proposed, and r²SCAN+rVV10, optB88-vdW and RPBE are single points on those structures. optB88-vdW is close kin to rev-vdW-DF2, so their agreement shows little, and RPBE has no dispersion, so it binds large fragments too weakly. A star marks what is adsorbed. Each fragment is alone in its cell on a clean face, where a film that grows is crowded and rough. Energies are electronic, with no zero-point energy unless they say so. The slab is Al32Ru32, with its lowest 32 atoms held, in a cell of 1.01 nm² by 22.5 Å, with a dipole correction. Its k-mesh is 2×2 shifted for structures and 3×3 for energies, which are extrapolated from a Gaussian smearing of 0.2 eV. Each energy had a search for lower electronic states. rev-vdW-DF2's also tested for a magnet, and the other methods have spin only where it found one. Free molecules and solids were relaxed in rev-vdW-DF2 too, in cells and meshes of their own, and each method has one cutoff for them and the slab. Atoms count as bonded within 1.22 times the sum of their covalent radii plus 0.1 Å, and hollows of different stacking aren't told apart. Wavenumbers are with the slab held still, so by the reduced mass the stretch of a bond to one of its atoms is too low, by up to about half where that atom is much the lighter.", "search": "The learned potential PET-MAD relaxed 112 starts, which were made by docking it at random sites. It then tried 64 changes to the lowest. Another learned potential relaxed 144 more starts. DFT relaxed 3 of the proposed structures.", "known_errors": ["Against 9 binding energies of H, O and small molecules on Ru, Rh and Ir, derived from measurements, the mean absolute error was 0.33 eV (29% of the mean size) in rev-vdW-DF2, 0.49 (43%) in r²SCAN+rVV10, 0.33 (29%) in optB88-vdW and 0.29 (25%) in RPBE. In rev-vdW-DF2, all of them were too strong. RPBE's error is mostly that of NH₃ and two alkanes, which it binds too weakly or not at all. In rev-vdW-DF2, 7 differences between them of over 0.2 eV (0.61 on average) were 25% off, and 100% had the right sign. So rev-vdW-DF2 missed our pass mark (0.2 eV and 25%, with differences under 50% off and 85% right in sign). Trends between faces are barely tested. No measured case had a halogen, a precursor or a large ligand, or was on Mo or a compound.", "A random 75 early fragments were searched again, about three times as hard and from another seed. In rev-vdW-DF2 that found a state over 0.1 eV lower (3% of a mean formation energy) in 6 of them, by at most 0.8 eV. The larger ones among them had had about 50 to 65 starts on PET-MAD, where later ones have 112."], "first_starts_that_became_something_else_on_PET-MAD": {"CH2CCH* + O*": 1, "cyclo[C(O)CH2CH]*": 1}, "formation_energy_eV": {"reaction": "3 CH4(g) + H2O(g) → CH2C(CH)O* + 5.5 H2(g)", "rev-vdW-DF2": 2.58, "r²SCAN+rVV10": 2.86, "optB88-vdW": 2.57, "RPBE": 3.97, "range": "1.40 eV, 47% of their mean size (0.29 eV without RPBE)", "signs": "agree"}, "in_rev-vdW-DF2": {"bonded": "C to 1 Al and 2 Ru; C to 1 Al and 1 Ru; C to 1 Ru; O to 1 Al", "bonds_to_the_slab_Å": {"C1–Ru(s)": [2.05, 2.2], "C1–Al(s)": [2.44], "C3–Ru(s)": [2.19], "C3–Al(s)": [2.52], "C4–Ru(s)": [2.31], "O7–Al(s)": [1.83]}, "own_bonds_Å": {"C1–H2": 1.1, "C1–C3": 1.47, "C3–C4": 1.42, "C4–H5": 1.09, "C4–H6": 1.09, "C3–O7": 1.35}, "bader_charge_e": -1.27, "bader_charges_e": {"C1": -0.48, "H2": 0.03, "C3": 0.53, "C4": -0.14, "H5": 0.04, "H6": 0.04, "O7": -1.29}, "work_function_eV": {"clean": 4.91, "with_it": 4.8}, "d_band_centre_of_the_bonded_atoms_when_clean_eV": -0.83, "largest_move_of_a_slab_atom_Å": 0.24, "poses_and_their_eV_above_it_on_the_structures_mesh": [["C to 1 Al and 2 Ru; C to 1 Al and 1 Ru; C to 1 Ru; O to 1 Al", 0.0], ["C to 1 Al and 2 Ru; C to 1 Ru (×2); O to 1 Al", 0.08], ["C to 1 Al and 2 Ru; C to 1 Ru (×2); O to 1 Al", 0.38]], "structure_Å": "C1 0.00 0.00 1.53; H2 0.66 -0.54 2.23; C3 -0.39 1.34 1.99; C4 0.65 2.22 2.38; H5 1.56 1.82 2.83; H6 0.38 3.23 2.68; O7 -1.65 1.78 1.83; Al(s) 1.61 -0.92 -0.04; Ru(s) -1.01 -0.97 0.04; Ru(s) 0.83 1.53 0.18; Al(s) -1.98 1.53 0.05"}, "run_times": ["a search for a fragment's poses with the learned potential PET-MAD (71 atoms): 218 s on 16 vCPUs (AMD EPYC).", "relaxations with a learned potential, and not DFT (71 atoms): 17 s on one shared H100.", "rev-vdW-DF2 relaxation of a slab, 4 runs (64 to 71 atoms): 22 to 151 s each on 16 vCPUs (AMD EPYC).", "rev-vdW-DF2 single point on a slab, with a search for lower electronic states, 4 runs (64 to 71 atoms): 40 to 566 s each on 16 vCPUs (AMD EPYC, Intel Xeon).", "r²SCAN+rVV10 single point on a slab, with a search for lower electronic states, 2 runs (64 to 71 atoms): 60 to 157 s each on 16 vCPUs (AMD EPYC, Intel Xeon).", "optB88-vdW single point on a slab, with a search for lower electronic states, 2 runs (64 to 71 atoms): 61 to 110 s each on 16 vCPUs (Intel Xeon).", "RPBE single point on a slab, with a search for lower electronic states, 2 runs (64 to 71 atoms): 22 to 28 s each on 16 vCPUs (Intel Xeon).", "rev-vdW-DF2 force constants of an adsorbate by finite differences in the DFT code, 2 runs (71 atoms): 429 to 450 s each on 16 vCPUs (Intel Xeon)."]}